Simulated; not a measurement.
{"formula": "SrZnOSe", "space_group": "Pnma", "property": "refractive index and optical absorption", "method": {"name": "r²SCAN by independent particles, moved to HSE06's gap, without excitons, local fields, phonons or spin–orbit coupling", "program": "dft", "known_error": "In our tests on 54 crystals with direct gaps over 1.2 eV, it missed the refractive index measured below the gap by 3% on average, while Abbe numbers were about a quarter too high, and absorption near the edge was often only half the measured."}, "notes": ["The onsets share the error of HSE06's gap. In our tests on 150 semiconductors to which it gave 1 to 4 eV, HSE06 missed the measured gap by 0.3 eV on average, and was up to about 1 eV too narrow in ionic ones.", "The remaining notes are on the crystal's structure and ground state.", "The gap in r²SCAN is typically 20 to 30% too narrow, by our tests."], "caution": "The crystal's structure or ground state is in some doubt; see the notes after the results.", "values": {"refractive_index_at_long_wavelengths": 2.12, "electronic_permittivity": 4.5, "refractive_index_at_589_nm": 2.21, "refractive_index_at_589_nm_by_polarisation": {"along a": 2.14, "along b": 2.32, "along c": 2.16}, "birefringence_at_long_wavelengths": 0.143, "birefringence_at_589_nm": 0.179, "abbe_number": 17, "onset_of_direct_absorption_at_1_per_μm_eV": 3.26, "onset_above_band_gap_eV": 0.07, "onset_of_direct_absorption_at_10_per_μm_eV": 4.28, "direct_absorption_at_589_nm_per_μm": 0, "efficiency_of_an_ideal_solar_cell_0.5_μm_thick_by_direct_absorption_percent": 2.4}, "structure": {"cell": {"a": 6.13, "b": 4.053, "c": 13.537}, "sites": [["Sr", "4c", 0.2424, 0.25, 0.1017], ["Zn", "4c", 0.161, 0.25, 0.8108], ["O", "4c", 0.3392, 0.25, 0.6934], ["Se", "4c", 0.2423, 0.25, 0.413]], "relaxed_in": "r²SCAN", "starting_structure": "a calculated one from the Open Quantum Materials Database"}, "ground_state": {"method": "r²SCAN", "program": "dft", "energy_above_hull_meV_per_atom": 21, "magnetic_order": "none"}, "notes_on_the_results": {"notes": ["Every transition is moved up by 0.57 eV, which makes the least direct gap 3.19 eV, as in HSE06. That is also its band gap.", "The transition across r²SCAN's least direct gap, at Γ, is allowed: its Kane energy 2|p|²/m is 3.72 eV, as a mean over polarisations (0.00 along a, 11 along b and 0.00 along c). Another strong transition lies only 0.13 eV higher, and isn't counted.", "Some polarisation reaches 1 per μm at 3.20 eV, and at 3.46 eV all of them do, a spread of 0.26 eV. By axis, it is first reached at 3.46 eV along a, 3.20 eV along b and 3.33 eV along c.", "Up to 10 eV, the mean ε₂, smoothed by 0.1 eV, has peaks of 6.2 at 5.4 eV and 6.8 at 7.1 eV.", "Sunlight (AM1.5G) offers 1.1 mA/cm² above the band gap of 3.19 eV, of which a film 500 nm thick on a mirror, with no reflection at its front, absorbs 0.9. With only the radiative loss of a perfect absorber with that gap, a film's efficiency would be 2.4%.", "The remaining notes are on the crystal's structure and ground state.", "Another structure of this formula, one from OQMD in space group P6_3mc, lies 21 meV per atom below the crystal."]}, "run_times": {"this_property": ["HSE06 single point with band energies (16 atoms, 30 k-points, bands at 3 k-points): 23 s on 16 vCPUs (AMD EPYC).", "r²SCAN single point with independent-particle optics (16 atoms, 48 k-points, 24-point k-mesh for the optics, 172 bands, k·p interpolation between the k-points): 1.7 min on 4 vCPUs (AMD EPYC).", "r²SCAN single point with independent-particle optics (16 atoms, 48 k-points, 1 k-point for the optics, 50 empty bands): 29 s on 4 vCPUs (AMD EPYC).", "Together these used 15 vCPU-minutes."]}}